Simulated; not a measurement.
{"formula": "InGaAs2", "space_group": "I-42d", "property": "point defect", "of": {"defect": "O on As's site"}, "method": {"name": "HSE06 supercell at one k-point, with the atoms held where r²SCAN+rVV10 left them after a search in PBEsol, and corrected for its size", "program": "VASP 6.6.1, with our DFT code for the band gap and the permittivities, our DFT code for the step to the valence-band top, and pydefect 0.10.1 for the correction", "known_error": "Twenty donors' levels were 0.13 eV from measured ones on average, but the eight deeper than 0.1 eV were 0.3 off and the worst 1.2. Any check of this hybrid's levels against measurement, here or in the notes, used r²SCAN's step from the supercell's highest filled level to the valence-band top. None was repeated with the hybrid's own step, which is used here. That step is calculated in our DFT code, and is taken to be the same in VASP."}, "notes": ["Only the nearest neighbours are listed, so longer bonds may be left out."], "caution": "Some of these results are doubtful; see the notes after them.", "structure": {"cell": {"a": 5.875, "c": 11.654}, "sites": [["In", "4a", 0, 0, 0], ["Ga", "4b", 0, 0, 0.5], ["As", "8d", 0.2757, 0.25, 0.125]], "relaxed_in": "r²SCAN+rVV10", "starting_structure": "a calculated one from the Alexandria database"}, "values": {"host_band_gap_eV": 0.86, "stable_charges": [1, -1], "further_charges_may_be_stable": true, "transition_levels": [{"charges": "+1/-1", "above_valence_band_eV": 0.72, "below_conduction_band_eV": 0.14}]}, "ground_state": {"method": "r²SCAN+rVV10", "program": "our DFT code", "energy_above_hull_meV_per_atom": 8, "magnetic_order": "none"}, "notes_on_the_results": {"notes": ["Charges from +1 to −3 were calculated, in a supercell of 48 atoms whose images lie 11.0 Å apart. There, at one mean-value k-point, away from Γ, VASP relaxed 16 defect structures with PBEsol, and then, with r²SCAN+rVV10, the best at each charge that the defect held. A relaxation stops, often at its first step in the second functional, once it is predicted to gain under 4 meV more in the first or 8 meV in the second, and that gain is counted. One that runs out of steps may have up to 50 meV left. The size correction (after Kumagai and Oba) uses a static permittivity of 13.8 to 13.9 by axis, from our DFT code's perturbation theory with r²SCAN. That functional gives this crystal a direct gap of only 0.53 eV, so the permittivity is a rough one, from a coarse k-mesh that avoids the points of high symmetry.", "VASP then ran HSE06 on three of the defect's structures and on the perfect cell, with the atoms held. Those are the states that were stable in r²SCAN or might become so, and the hybrid hasn't tested any other charge. The valence-band top is the perfect cell's highest level, moved by HSE06's own step from its k-point to the true top, and the gap of 0.9 eV is HSE06's by our DFT code. The step from the perfect cell's highest filled level to the valence-band top is 0.23 eV, by two HSE06 runs in our DFT code on r²SCAN+rVV10's structures: the perfect supercell at its one k-point, and the crystal's own cell on a k-mesh. Having only one k-point shifts that level, usually downwards through the exact exchange, and counting the step from it cancels that error.", "As the Fermi level rises through the gap, the defect's charge goes from +1 to −1. (+1/−1) lies 0.72 eV above the valence-band top and 0.14 eV below the conduction-band bottom. It takes more than one electron at once, but there the charge 0 lies 0.05 eV higher, so near that a negative U isn't shown.", "Counting from the valence-band top, the study from r²SCAN+rVV10's energies, in the same gap, has (+1/−1) at 0.63 eV.", "At a charge of +1, it has 2 Ga at 2.09 Å and 2 In at 2.41 Å, where As had 2 Ga at 2.45 Å and 2 In at 2.63 Å. At a charge of −1, it has 2 Ga at 1.94 Å and 2 In at 2.48 to 2.71 Å, where As had 2 Ga at 2.45 Å and 2 In at 2.63 Å, and lies 0.6 Å off the site.", "The remaining notes are on the crystal's structure and ground state.", "Only estimates put some other structures of this formula higher, so one may still be lower. They rest partly on a stored DFT result in our DFT code's r²SCAN, shifted by a fit to the scale of our DFT code's r²SCAN+rVV10, and partly on a structure that a learned potential relaxed, and DFT didn't.", "At its size, the gap in r²SCAN+rVV10 is typically 20 to 40% too narrow, by our tests, and can be under half the real one."]}, "run_times": {"this_property": ["Our DFT code, r²SCAN single point, 2 runs (8 atoms): 7 s (75 k-points) and 13 s (200 k-points) on 4 vCPUs (AMD EPYC).", "Our DFT code, r²SCAN single point with band energies, 3 runs (8 atoms): from 10 s (5×5×5 k-mesh, bands at 4 k-points) to 21 s (147 k-points, bands at 70 k-points) on 4 vCPUs (AMD EPYC), summing to 42 s.", "Our DFT code, HSE06 single point (8 atoms, 75 k-points): 31 s on 16 vCPUs (AMD EPYC).", "Our DFT code, r²SCAN DFPT permittivity and Born charges with their ground state (8 atoms, 75 k-points): 9.6 min on 4 vCPUs (AMD EPYC).", "Our DFT code, r²SCAN DFPT Γ-point phonons with their ground state (8 atoms, 75 k-points): 8.4 min on 16 vCPUs (AMD EPYC).", "pydefect, finite-size charge corrections, 19 runs: 2 to 4 s each on 4 vCPUs (AMD EPYC), summing to 48 s.", "Our DFT code, HSE06 single point of the perfect supercell for the step to the valence-band top (48 atoms, 1 k-point): 32 s on 16 vCPUs (Intel Xeon).", "Our DFT code, HSE06 single point with band edges for the step to the valence-band top (8 atoms, 125 k-points): 9 s on 16 vCPUs (Intel Xeon).", "Its runs, timed or not, include those on the perfect crystal, and the semilocal search for the defect's structures."]}}